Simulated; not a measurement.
{"formula": "SnTe", "space_group": "Fm-3m", "property": "Seebeck coefficient against doping and temperature", "of": {"carriers": "holes"}, "method": {"name": "Boltzmann equation at a constant relaxation time, on r²SCAN's bands with spin–orbit coupling and without rVV10", "program": "The DFT code and BoltzTraP2 26.3.1", "known_error": "In our tests on 18 doped crystals with gaps under 1 eV in r²SCAN, it missed 76 measured coefficients by 24 μV/K in the median, and nine in ten by under 100."}, "notes": ["BoltzTraP2 interpolated the bands from 588 k-points that symmetry leaves distinct, and misses further points near the edges by about 1 meV.", "The undoped values hang on the gap, and the coefficient above all on the assumption that electrons and holes have the same relaxation time.", "Each mass is that of one parabolic band with as many holes and the same conductivity or Seebeck coefficient. Those are of the holes alone, and count the undoped crystal's own among them.", "While one sign of carrier conducts, the coefficient depends on how the relaxation time changes with energy, and not on its length. The second set of values has scattering in proportion to the density of states, which in doped crystals missed measurements by more, nearly always falling short, and sometimes had the wrong sign.", "Doping only moves the Fermi level in the static crystal's bands, which is crude at 10²¹ per cm³. Phonon drag and polarons are left out, and whether the crystal can be so doped or so heated isn't calculated.", "The remaining notes are on the crystal's structure and ground state.", "The ground state's two gaps alone don't show whether spin–orbit coupling has inverted the bands."], "caution": "Some of these results are doubtful; see the notes after them.", "structure": {"cell": {"a": 6.33}, "sites": [["Sn", "4a", 0, 0, 0], ["Te", "4b", 0.5, 0.5, 0.5]], "relaxed_in": "r²SCAN+rVV10", "starting_structure": "a measured one from the Crystallography Open Database"}, "values": {"net_doping_per_cm3": [1e+18, 1e+19, 1e+20, 1e+21], "seebeck_coefficient_microvolt_per_K": {"300 K": [239, 125, 75, 32], "600 K": [92, 174, 155, 64], "900 K": [63, 103, 197, 91]}, "seebeck_coefficient_with_scattering_by_density_of_states_microvolt_per_K": {"300 K": [212, 65, -11, 16], "600 K": [149, 115, 12, 24], "900 K": [110, 105, 50, 25]}, "conductivity_over_relaxation_time_1e18_per_ohm_m_s": {"300 K": [0.57, 4.2, 27, 200], "600 K": [3.0, 4.6, 26, 190], "900 K": [9.6, 10, 25, 170]}, "undoped_seebeck_coefficient_microvolt_per_K": {"300 K": 137, "600 K": 75, "900 K": 57}, "undoped_seebeck_coefficient_with_scattering_by_density_of_states_microvolt_per_K": {"300 K": 272, "600 K": 152, "900 K": 110}, "undoped_conductivity_over_relaxation_time_1e18_per_ohm_m_s": {"300 K": 0.28, "600 K": 3.0, "900 K": 9.5}, "undoped_carriers_of_each_sign_per_cm3": {"300 K": 4.5e+17, "600 K": 6e+18, "900 K": 2.4e+19}, "fermi_level_below_the_valence_band_top_eV": {"300 K": [-0.01, 0.07, 0.24, 0.46], "600 K": [-0.01, 0.03, 0.2, 0.45], "900 K": [0.01, 0.03, 0.15, 0.43]}, "conductivity_mass_in_electron_masses": {"300 K": [0.06, 0.068, 0.1, 0.14], "600 K": [0.08, 0.083, 0.11, 0.15], "900 K": [0.11, 0.11, 0.12, 0.16]}, "seebeck_mass_in_electron_masses": {"300 K": [0.2, 0.22, 0.56, 1.1], "600 K": [0.31, 0.34, 0.69, 1.1], "900 K": [0.59, 0.61, 0.8, 1.1]}, "highest_power_factor_over_relaxation_time_1e10_W_per_m_K2_s": {"300 K": 50, "600 K": 110, "900 K": 170}, "doping_at_that_power_factor_per_cm3": {"300 K": 3e+20, "600 K": 4e+20, "900 K": 5e+20}, "seebeck_coefficient_at_that_power_factor_microvolt_per_K": {"300 K": 78, "600 K": 114, "900 K": 134}, "with_a_coefficient_of_at_least_100_microvolt_per_K": {"highest_power_factor_over_relaxation_time_1e10_W_per_m_K2_s": {"300 K": 6.5}, "doping_at_that_power_factor_per_cm3": {"300 K": 1e+19}, "seebeck_coefficient_at_that_power_factor_microvolt_per_K": {"300 K": 117}}, "gap_of_these_bands_eV": 0.15}, "ground_state": {"method": "r²SCAN+rVV10", "program": "dft", "energy_above_hull_meV_per_atom": 0, "magnetic_order": "none"}, "notes_on_the_results": {"notes": ["The undoped crystal's own electrons and holes change the coefficient by 10 μV/K or more up to 10¹⁸ per cm³ at 300 K, up to 10¹⁹ at 600 K and up to 10²⁰ at 900 K, and the second set's often at heavier doping and lower temperature too. Those values hang on the gap, and on giving electrons and holes the same relaxation time. r²SCAN usually makes a gap too narrow. HSE06 gives these bands a gap of 0.06 eV.", "The bands have a gap of 0.15 eV, against a gap of 0.07 eV without spin–orbit coupling.", "Within 0.3 eV of their top, the valence bands have maxima at L (4 valleys). Valleys with a barrier of under 15 meV between them count as one.", "If the real crystal has a gap, even HSE06 may leave it too narrow or closed, since the structure was relaxed without one, which can move the bonds that set it.", "The highest power factor is sought among the dopings of 10¹⁷ to 10²¹ per cm³ that give the coefficient the carriers' own sign, and leave the Fermi level within 0.5 eV of the gap. At 300 K its coefficient is under 100 μV/K in size, so the carriers' own conduction of heat would leave a poor thermoelectric.", "The remaining notes are on the crystal's structure and ground state.", "The ground state's bands, in r²SCAN+rVV10, touch or overlap only slightly, and that functional can close a real gap."]}, "run_times": {"this_property": ["r²SCAN single point, 2 runs (2 atoms): 1 s (5×5×5 k-mesh) and 2 s (9×9×9 k-mesh) on 4 vCPUs (Intel Xeon).", "r²SCAN single point with band energies, 4 runs (2 atoms, 7×7×7 k-mesh): from 1 s (bands at 3 k-points) to 10 s (bands at 73 k-points) on 4 vCPUs (Intel Xeon), summing to 19 s.", "r²SCAN+SOC single point with band energies, 4 runs (2 atoms, 7×7×7 k-mesh): from 13 s (bands at 35 k-points) to 31 s (bands at 239 k-points) on 4 vCPUs, summing to 84 s.", "BoltzTraP2, band interpolation and Boltzmann transport (2 atoms, 4 bands, 588 irreducible k-points): 30 s on 4 vCPUs (AMD EPYC).", "BoltzTraP2, band interpolation and search for valleys (2 atoms, 4 bands, 588 irreducible k-points): 34 s on 4 vCPUs (AMD EPYC).", "Together these used 11 vCPU-minutes."]}}